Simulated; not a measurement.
{"material": "amorphous P₀.₇La₀.₃O₂.₂ on 4H-SiC", "family": "amorphous insulators on GaN and silicon carbide", "design": {"channel": "4H-SiC", "host": "P", "guest": "La", "share": 0.3, "nitrogen": 0}, "what": "one periodic stack of amorphous P₀.₇La₀.₃O₂.₂ and 4H-SiC(0001), with two interfaces", "formula": "La9C120H24O78P21Si120", "method": "Quenched from the melt with the learned potential PET-MAD, and partly relaxed in r²SCAN with the channel's inner planes held. The barriers use this stack's line-up, HSE06 edges for the channel, and dielectric-dependent PBE0 edges for the vibrating glass. The channel is two mirrored halves, whose backs are capped with hydrogen and face each other across a gap.", "check_against_measurements": {"summary": "Barriers for holes were compared with 18 photoemission values from three groups, mostly of simple oxides on GaN. A change of insulator within one group's values was 0.63 eV off, against 1.03 eV for predicting no change, but among the metal oxides alone it was hardly better than predicting no change. Barriers for electrons failed the same check (1.6 eV off, no better than no change), and oxynitrides, the interface's own dipole and the other properties are unchecked.", "properties": {"barrier for holes": {"bar": "missed, with an error in a change of 0.63 eV, where 0.5 was allowed and predicting no change gives 1.03", "least_change_taken_as_resolved": "0.65 eV"}}, "failed": {"barrier for electrons": "an error in a change of 1.63 eV, against a bar of 0.50 and 1.60 for predicting no change"}}, "known_limit": "Against 12 measured cases on GaN and SiC, ten of this method's conduction edges were within about 0.8 eV, as often high as low. MgO's was about 3 eV too low, and that of an oxide of Al and Ti 1.5 eV too high. So a change in the barrier for electrons between insulators was no better than predicting none.", "caveats": ["By our own rule, a cell is partly crystallised if its cations' strongest Bragg peak is over half a perfect crystal's. Glassy ones have 0.15 to 0.4 of it, and some lie between.", "The hybrid's gaps of these glasses can miss those of real films by about 2 eV either way. Silica's is 9.9 eV against a measured 8.9 (Afanas'ev and Stesmans, 2000), and MgO's barriers on GaN are 2.3 eV for holes and 0.1 for electrons, against a measured 1.2 and 2.8 (Supardan and colleagues, 2019)."], "quench_ps": 13.8, "partly_crystallised": false, "strongest_bragg_peak_of_the_cations": 0.261, "barriers_ev": {"electrons": 5.252, "holes": 0.359}, "r2scan_gap_at_one_k_point_ev": 1.477, "largest_force_left_ev_angstrom": 0.206, "structure_from_learned_potential": {"lattice_angstrom": [[9.228, 5.328, 0.0], [-9.228, 5.328, 0.0], [0.0, 0.0, 45.921]], "sites_fractional": [["Si", 0.9991, 0.5, 0.5939], ["Si", 0.1684, 0.8365, 0.5977], ["Si", 0.0039, 0.0023, 0.5955], ["Si", 0.1664, 0.3308, 0.595], ["Si", 0.3394, 0.6745, 0.5965], ["Si", 0.3301, 0.1669, 0.5961], ["Si", 0.5007, 0.5016, 0.5993], ["Si", 0.6654, 0.8362, 0.5959], ["Si", 0.5009, 0.9998, 0.5952], ["Si", 0.6717, 0.3362, 0.5956], ["Si", 0.8366, 0.668, 0.5983], ["Si", 0.8347, 0.1721, 0.5967], ["C", 0.1687, 0.668, 0.5839], ["C", 0.3354, 0.0032, 0.5835], ["C", 0.1677, 0.1675, 0.581], ["C", 0.3347, 0.5022, 0.585], ["C", 0.5014, 0.8357, 0.5811], ["C", 0.5015, 0.3352, 0.5853], ["C", 0.6664, 0.6676, 0.585], ["C", 0.8351, 0.0036, 0.5846], ["C", 0.6677, 0.1677, 0.5829], ["C", 0.8339, 0.5018, 0.5818], ["C", 0.0011, 0.8351, 0.5832], ["C", 0.0013, 0.3335, 0.5824], ["Si", 0.1671, 0.6672, 0.542], ["Si", 0.3333, 0.0006, 0.5419], ["Si", 0.1667, 0.1663, 0.5408], ["Si", 0.3341, 0.5008, 0.5423], ["Si", 0.5, 0.8335, 0.5409], ["Si", 0.5003, 0.334, 0.5423], ["Si", 0.6662, 0.6663, 0.5426], ["Si", 0.8335, 0.0007, 0.5421], ["Si", 0.6669, 0.1667, 0.5415], ["Si", 0.8333, 0.5006, 0.5413], ["Si", 0.0002, 0.8335, 0.5421], ["Si", 1.0, 0.3328, 0.5412], ["C", 0.1667, 0.5, 0.5284], ["C", 0.3333, 0.8333, 0.5284], ["C", 0.1667, 1.0, 0.5284], ["C", 0.3333, 0.3333, 0.5284], ["C", 0.5, 0.6667, 0.5284], ["C", 0.5, 0.1667, 0.5284], ["C", 0.6667, 0.5, 0.5284], ["C", 0.8333, 0.8333, 0.5284], ["C", 0.6667, 1.0, 0.5284], ["C", 0.8333, 0.3333, 0.5284], ["C", 0.0, 0.6667, 0.5284], ["C", 0.0, 0.1667, 0.5284], ["Si", 0.1667, 0.5, 0.4871], ["Si", 0.3333, 0.8333, 0.4871], ["Si", 0.1667, 1.0, 0.4871], ["Si", 0.3333, 0.3333, 0.4871], ["Si", 0.5, 0.6667, 0.4871], ["Si", 0.5, 0.1667, 0.4871], ["Si", 0.6667, 0.5, 0.4871], ["Si", 0.8333, 0.8333, 0.4871], ["Si", 0.6667, 1.0, 0.4871], ["Si", 0.8333, 0.3333, 0.4871], ["Si", 0.0, 0.6667, 0.4871], ["Si", 0.0, 0.1667, 0.4871], ["C", 0.1667, 0.6667, 0.4734], ["C", 0.3333, 0.0, 0.4734], ["C", 0.1667, 0.1667, 0.4734], ["C", 0.3333, 0.5, 0.4734], ["C", 0.5, 0.8333, 0.4734], ["C", 0.5, 0.3333, 0.4734], ["C", 0.6667, 0.6667, 0.4734], ["C", 0.8333, 0.0, 0.4734], ["C", 0.6667, 0.1667, 0.4734], ["C", 0.8333, 0.5, 0.4734], ["C", 0.0, 0.8333, 0.4734], ["C", 0.0, 0.3333, 0.4734], ["Si", 0.1667, 0.6667, 0.4323], ["Si", 0.3333, 0.0, 0.4323], ["Si", 0.1667, 0.1667, 0.4323], ["Si", 0.3333, 0.5, 0.4323], ["Si", 0.5, 0.8333, 0.4323], ["Si", 0.5, 0.3333, 0.4323], ["Si", 0.6667, 0.6667, 0.4323], ["Si", 0.8333, 0.0, 0.4323], ["Si", 0.6667, 0.1667, 0.4323], ["Si", 0.8333, 0.5, 0.4323], ["Si", 0.0, 0.8333, 0.4323], ["Si", 0.0, 0.3333, 0.4323], ["C", 1.0, 0.5, 0.4187], ["C", 0.1667, 0.8333, 0.4187], ["C", 0.0, 0.0, 0.4187], ["C", 0.1667, 0.3333, 0.4187], ["C", 0.3333, 0.6667, 0.4187], ["C", 0.3333, 0.1667, 0.4187], ["C", 0.5, 0.5, 0.4187], ["C", 0.6667, 0.8333, 0.4187], ["C", 0.5, 1.0, 0.4187], ["C", 0.6667, 0.3333, 0.4187], ["C", 0.8333, 0.6667, 0.4187], ["C", 0.8333, 0.1667, 0.4187], ["Si", 1.0, 0.5, 0.3775], ["Si", 0.1667, 0.8333, 0.3775], ["Si", 0.0, 0.0, 0.3775], ["Si", 0.1667, 0.3333, 0.3775], ["Si", 0.3333, 0.6667, 0.3775], ["Si", 0.3333, 0.1667, 0.3775], ["Si", 0.5, 0.5, 0.3775], ["Si", 0.6667, 0.8333, 0.3775], ["Si", 0.5, 1.0, 0.3775], ["Si", 0.6667, 0.3333, 0.3775], ["Si", 0.8333, 0.6667, 0.3775], ["Si", 0.8333, 0.1667, 0.3775], ["C", 0.1667, 0.6667, 0.3637], ["C", 0.3333, 0.0, 0.3637], ["C", 0.1667, 0.1667, 0.3637], ["C", 0.3333, 0.5, 0.3637], ["C", 0.5, 0.8333, 0.3637], ["C", 0.5, 0.3333, 0.3637], ["C", 0.6667, 0.6667, 0.3637], ["C", 0.8333, 0.0, 0.3637], ["C", 0.6667, 0.1667, 0.3637], ["C", 0.8333, 0.5, 0.3637], ["C", 0.0, 0.8333, 0.3637], ["C", 0.0, 0.3333, 0.3637], ["H", 0.1667, 0.6667, 0.3404], ["H", 0.3333, 0.0, 0.3404], ["H", 0.1667, 0.1667, 0.3404], ["H", 0.3333, 0.5, 0.3404], ["H", 0.5, 0.8333, 0.3404], ["H", 0.5, 0.3333, 0.3404], ["H", 0.6667, 0.6667, 0.3404], ["H", 0.8333, 0.0, 0.3404], ["H", 0.6667, 0.1667, 0.3404], ["H", 0.8333, 0.5, 0.3404], ["H", 0.0, 0.8333, 0.3404], ["H", 0.0, 0.3333, 0.3404], ["Si", 0.0002, 0.5018, 0.0023], ["Si", 0.1683, 0.8381, 0.0009], ["Si", 0.9951, 0.0028, 0.9971], ["Si", 0.1647, 0.3373, 0.0001], ["Si", 0.3315, 0.6682, 0.0008], ["Si", 0.3319, 0.1629, 0.0005], ["Si", 0.5021, 0.5006, 0.0017], ["Si", 0.66, 0.8291, 0.9979], ["Si", 0.4933, 0.9995, 0.0015], ["Si", 0.6635, 0.3346, 0.0011], ["Si", 0.8273, 0.6639, 0.0008], ["Si", 0.8256, 0.1645, 0.9999], ["C", 0.166, 0.6693, 0.0142], ["C", 0.3301, 0.0003, 0.0159], ["C", 0.1649, 0.1687, 0.0115], ["C", 0.3333, 0.5014, 0.0131], ["C", 0.4964, 0.8337, 0.0133], ["C", 0.4964, 0.3313, 0.0143], ["C", 0.6652, 0.6671, 0.0147], ["C", 0.8291, 0.999, 0.0123], ["C", 0.662, 0.1671, 0.0135], ["C", 0.8328, 0.4997, 0.014], ["C", 0.9968, 0.8345, 0.0114], ["C", 0.9965, 0.3319, 0.0136], ["Si", 0.1671, 0.6678, 0.0554], ["Si", 0.3329, 0.0001, 0.056], ["Si", 0.166, 0.1669, 0.0543], ["Si", 0.3336, 0.5003, 0.0551], ["Si", 0.4994, 0.8332, 0.0548], ["Si", 0.4993, 0.3325, 0.0554], ["Si", 0.6667, 0.6673, 0.0552], ["Si", 0.8327, 0.9995, 0.0541], ["Si", 0.6658, 0.1667, 0.0551], ["Si", 0.8332, 0.4999, 0.0554], ["Si", 0.9991, 0.834, 0.0542], ["Si", 0.9991, 0.3324, 0.0551], ["C", 0.1667, 0.5, 0.0684], ["C", 0.3333, 0.8333, 0.0684], ["C", 0.1667, 1.0, 0.0684], ["C", 0.3333, 0.3333, 0.0684], ["C", 0.5, 0.6667, 0.0684], ["C", 0.5, 0.1667, 0.0684], ["C", 0.6667, 0.5, 0.0684], ["C", 0.8333, 0.8333, 0.0684], ["C", 0.6667, 1.0, 0.0684], ["C", 0.8333, 0.3333, 0.0684], ["C", 0.0, 0.6667, 0.0684], ["C", 0.0, 0.1667, 0.0684], ["Si", 0.1667, 0.5, 0.1097], ["Si", 0.3333, 0.8333, 0.1097], ["Si", 0.1667, 1.0, 0.1097], ["Si", 0.3333, 0.3333, 0.1097], ["Si", 0.5, 0.6667, 0.1097], ["Si", 0.5, 0.1667, 0.1097], ["Si", 0.6667, 0.5, 0.1097], ["Si", 0.8333, 0.8333, 0.1097], ["Si", 0.6667, 1.0, 0.1097], ["Si", 0.8333, 0.3333, 0.1097], ["Si", 0.0, 0.6667, 0.1097], ["Si", 0.0, 0.1667, 0.1097], ["C", 0.1667, 0.6667, 0.1234], ["C", 0.3333, 0.0, 0.1234], ["C", 0.1667, 0.1667, 0.1234], ["C", 0.3333, 0.5, 0.1234], ["C", 0.5, 0.8333, 0.1234], ["C", 0.5, 0.3333, 0.1234], ["C", 0.6667, 0.6667, 0.1234], ["C", 0.8333, 0.0, 0.1234], ["C", 0.6667, 0.1667, 0.1234], ["C", 0.8333, 0.5, 0.1234], ["C", 0.0, 0.8333, 0.1234], ["C", 0.0, 0.3333, 0.1234], ["Si", 0.1667, 0.6667, 0.1645], ["Si", 0.3333, 0.0, 0.1645], ["Si", 0.1667, 0.1667, 0.1645], ["Si", 0.3333, 0.5, 0.1645], ["Si", 0.5, 0.8333, 0.1645], ["Si", 0.5, 0.3333, 0.1645], ["Si", 0.6667, 0.6667, 0.1645], ["Si", 0.8333, 0.0, 0.1645], ["Si", 0.6667, 0.1667, 0.1645], ["Si", 0.8333, 0.5, 0.1645], ["Si", 0.0, 0.8333, 0.1645], ["Si", 0.0, 0.3333, 0.1645], ["C", 1.0, 0.5, 0.1781], ["C", 0.1667, 0.8333, 0.1781], ["C", 0.0, 0.0, 0.1781], ["C", 0.1667, 0.3333, 0.1781], ["C", 0.3333, 0.6667, 0.1781], ["C", 0.3333, 0.1667, 0.1781], ["C", 0.5, 0.5, 0.1781], ["C", 0.6667, 0.8333, 0.1781], ["C", 0.5, 1.0, 0.1781], ["C", 0.6667, 0.3333, 0.1781], ["C", 0.8333, 0.6667, 0.1781], ["C", 0.8333, 0.1667, 0.1781], ["Si", 1.0, 0.5, 0.2193], ["Si", 0.1667, 0.8333, 0.2193], ["Si", 0.0, 0.0, 0.2193], ["Si", 0.1667, 0.3333, 0.2193], ["Si", 0.3333, 0.6667, 0.2193], ["Si", 0.3333, 0.1667, 0.2193], ["Si", 0.5, 0.5, 0.2193], ["Si", 0.6667, 0.8333, 0.2193], ["Si", 0.5, 1.0, 0.2193], ["Si", 0.6667, 0.3333, 0.2193], ["Si", 0.8333, 0.6667, 0.2193], ["Si", 0.8333, 0.1667, 0.2193], ["C", 0.1667, 0.6667, 0.2331], ["C", 0.3333, 0.0, 0.2331], ["C", 0.1667, 0.1667, 0.2331], ["C", 0.3333, 0.5, 0.2331], ["C", 0.5, 0.8333, 0.2331], ["C", 0.5, 0.3333, 0.2331], ["C", 0.6667, 0.6667, 0.2331], ["C", 0.8333, 0.0, 0.2331], ["C", 0.6667, 0.1667, 0.2331], ["C", 0.8333, 0.5, 0.2331], ["C", 0.0, 0.8333, 0.2331], ["C", 0.0, 0.3333, 0.2331], ["H", 0.1667, 0.6667, 0.2564], ["H", 0.3333, 0.0, 0.2564], ["H", 0.1667, 0.1667, 0.2564], ["H", 0.3333, 0.5, 0.2564], ["H", 0.5, 0.8333, 0.2564], ["H", 0.5, 0.3333, 0.2564], ["H", 0.6667, 0.6667, 0.2564], ["H", 0.8333, 0.0, 0.2564], ["H", 0.6667, 0.1667, 0.2564], ["H", 0.8333, 0.5, 0.2564], ["H", 0.0, 0.8333, 0.2564], ["H", 0.0, 0.3333, 0.2564], ["O", 0.3393, 0.992, 0.9189], ["O", 0.1876, 0.6166, 0.8713], ["O", 0.2406, 0.5511, 0.8222], ["La", 0.6183, 0.7617, 0.725], ["P", 0.2753, 0.204, 0.8009], ["P", 0.7778, 0.1048, 0.7343], ["O", 0.4503, 0.7813, 0.7799], ["O", 0.4939, 0.3902, 0.6851], ["La", 0.5963, 0.7253, 0.9134], ["La", 0.4098, 0.5422, 0.7899], ["P", 0.8381, 0.3444, 0.6454], ["O", 0.5671, 0.1178, 0.8713], ["O", 0.3015, 0.6418, 0.9639], ["O", 0.8559, 0.3377, 0.9224], ["O", 0.4874, 0.487, 0.6356], ["O", 0.7839, 0.3736, 0.797], ["O", 0.7987, 0.6301, 0.9652], ["O", 0.376, 0.7095, 0.6322], ["O", 0.2094, 0.7723, 0.8277], ["P", 0.4918, 0.3714, 0.7219], ["P", 0.2061, 0.4941, 0.8877], ["O", 0.4192, 0.9793, 0.76], ["O", 0.8437, 0.6591, 0.6325], ["La", 0.5671, 0.2271, 0.8267], ["La", 0.9819, 0.1298, 0.8428], ["P", 0.5112, 0.8495, 0.6461], ["O", 0.5077, 0.9822, 0.6313], ["O", 0.6365, 0.8071, 0.9642], ["O", 0.6367, 0.3873, 0.7287], ["O", 0.8018, 0.1635, 0.9649], ["O", 0.9471, 0.1606, 0.9246], ["O", 0.2238, 0.2213, 0.8309], ["P", 0.5211, 0.9456, 0.7764], ["P", 0.6606, 0.4943, 0.9514], ["P", 0.6402, 0.5813, 0.8479], ["O", 0.8375, 0.2052, 0.6334], ["O", 0.1389, 0.4057, 0.7143], ["O", 0.178, 0.607, 0.6806], ["P", 0.161, 0.1671, 0.6452], ["La", 0.1102, 0.1729, 0.7293], ["O", 0.4687, 0.9991, 0.966], ["O", 0.0021, 0.0193, 0.9619], ["O", 0.1966, 0.8627, 0.9653], ["O", 0.9075, 0.2188, 0.7515], ["O", 0.2611, 0.0545, 0.7988], ["O", 0.9557, 0.2884, 0.8122], ["O", 0.511, 0.581, 0.8336], ["O", 0.112, 0.0722, 0.9103], ["O", 0.931, 0.7443, 0.7849], ["P", 0.1675, 0.6222, 0.8369], ["O", 0.8427, 0.8921, 0.9188], ["O", 0.1944, 0.2419, 0.7776], ["O", 0.6125, 0.6584, 0.6776], ["O", 0.5853, 0.0347, 0.8035], ["O", 0.2995, 0.1694, 0.632], ["O", 0.5331, 0.869, 0.8849], ["P", 0.941, 0.4169, 0.8036], ["O", 0.8164, 0.7317, 0.7274], ["O", 0.0281, 0.511, 0.966], ["O", 0.1034, 0.3496, 0.8761], ["O", 0.3349, 0.1361, 0.9649], ["O", 0.519, 0.8582, 0.6778], ["O", 0.5235, 0.4941, 0.9659], ["O", 0.1448, 0.5164, 0.9199], ["P", 0.1595, 0.5086, 0.9523], ["O", 0.6466, 0.8495, 0.6316], ["O", 0.3376, 0.4997, 0.6761], ["O", 0.6986, 0.3357, 0.6318], ["P", 0.8205, 0.1924, 0.9309], ["O", 0.661, 0.3585, 0.9651], ["O", 0.695, 0.6829, 0.8735], ["O", 0.3589, 0.5406, 0.8945], ["O", 0.9756, 0.4746, 0.6299], ["O", 0.1603, 0.1757, 0.6768], ["P", 0.9787, 0.8117, 0.7228], ["O", 0.6786, 0.717, 0.7802], ["O", 0.4384, 0.3206, 0.7978], ["O", 0.8279, 0.0161, 0.7166], ["O", 0.358, 0.2282, 0.7265], ["O", 0.7681, 0.6471, 0.8245], ["O", 0.6595, 0.979, 0.7553], ["O", 0.1582, 0.3013, 0.6309], ["P", 0.6317, 0.0305, 0.8828], ["O", 0.0271, 0.0293, 0.6317], ["O", 0.6514, 0.5062, 0.9201], ["O", 0.1622, 0.3716, 0.9635], ["La", 0.0247, 0.6942, 0.6666], ["O", 0.4783, 0.4961, 0.735], ["O", 0.0335, 0.5117, 0.778], ["P", 0.9791, 0.0266, 0.927], ["La", 0.1738, 0.8229, 0.7773], ["O", 0.9956, 0.5227, 0.832], ["O", 0.3567, 0.6539, 0.7213], ["P", 0.3345, 0.9986, 0.9501], ["O", 0.7074, 0.1772, 0.7189], ["O", 0.8546, 0.3813, 0.6766], ["O", 0.872, 0.9145, 0.8126], ["O", 0.0283, 0.6954, 0.7259], ["O", 0.1782, 0.8407, 0.6321], ["O", 0.6151, 0.4302, 0.8533], ["O", 0.016, 0.8755, 0.692], ["La", 0.8656, 0.4227, 0.736], ["P", 0.2492, 0.5473, 0.7], ["O", 0.7769, 0.0756, 0.8685], ["P", 0.4884, 0.5165, 0.6692], ["P", 0.8139, 0.7646, 0.7992], ["O", 0.0704, 0.9371, 0.7439], ["O", 0.6761, 0.0671, 0.9181]]}, "structure_after_r2scan": {"lattice_angstrom": [[9.228, 5.328, 0.0], [-9.228, 5.328, 0.0], [0.0, 0.0, 45.921]], "sites_fractional": [["Si", 0.9991, 0.499, 0.5944], ["Si", 0.1684, 0.8352, 0.5981], ["Si", 0.0045, 0.0017, 0.5959], ["Si", 0.167, 0.3302, 0.5955], ["Si", 0.3399, 0.6736, 0.5968], ["Si", 0.3307, 0.1663, 0.5962], ["Si", 0.5025, 0.5014, 0.5994], ["Si", 0.6658, 0.8358, 0.5963], ["Si", 0.5008, 0.9992, 0.5952], ["Si", 0.6722, 0.3353, 0.596], ["Si", 0.838, 0.6676, 0.5989], ["Si", 0.8347, 0.1707, 0.5966], ["C", 0.1688, 0.6667, 0.5839], ["C", 0.3354, 0.0025, 0.5834], ["C", 0.168, 0.1672, 0.581], ["C", 0.3354, 0.5015, 0.585], ["C", 0.5017, 0.8351, 0.581], ["C", 0.5022, 0.3346, 0.5851], ["C", 0.6677, 0.6678, 0.585], ["C", 0.8356, 0.0027, 0.5845], ["C", 0.6676, 0.1668, 0.5827], ["C", 0.8343, 0.501, 0.5819], ["C", 0.0017, 0.835, 0.5833], ["C", 0.0021, 0.333, 0.5824], ["Si", 0.167, 0.6667, 0.5423], ["Si", 0.3333, 0.0004, 0.5422], ["Si", 0.1668, 0.1662, 0.5411], ["Si", 0.334, 0.5006, 0.5426], ["Si", 0.5, 0.8333, 0.5411], ["Si", 0.5006, 0.3338, 0.5426], ["Si", 0.6667, 0.6665, 0.543], ["Si", 0.8336, 0.0005, 0.5423], ["Si", 0.6668, 0.1665, 0.5417], ["Si", 0.8333, 0.5006, 0.5416], ["Si", 0.0002, 0.8334, 0.5425], ["Si", 0.0002, 0.3328, 0.5416], ["C", 0.1667, 0.5, 0.5284], ["C", 0.3333, 0.8333, 0.5284], ["C", 0.1667, 1.0, 0.5284], ["C", 0.3333, 0.3333, 0.5284], ["C", 0.5, 0.6667, 0.5284], ["C", 0.5, 0.1667, 0.5284], ["C", 0.6667, 0.5, 0.5284], ["C", 0.8333, 0.8333, 0.5284], ["C", 0.6667, 1.0, 0.5284], ["C", 0.8333, 0.3333, 0.5284], ["C", 0.0, 0.6667, 0.5284], ["C", 0.0, 0.1667, 0.5284], ["Si", 0.1667, 0.5, 0.4871], ["Si", 0.3333, 0.8333, 0.4871], ["Si", 0.1667, 1.0, 0.4871], ["Si", 0.3333, 0.3333, 0.4871], ["Si", 0.5, 0.6667, 0.4871], ["Si", 0.5, 0.1667, 0.4871], ["Si", 0.6667, 0.5, 0.4871], ["Si", 0.8333, 0.8333, 0.4871], ["Si", 0.6667, 1.0, 0.4871], ["Si", 0.8333, 0.3333, 0.4871], ["Si", 0.0, 0.6667, 0.4871], ["Si", 0.0, 0.1667, 0.4871], ["C", 0.1667, 0.6667, 0.4734], ["C", 0.3333, 0.0, 0.4734], ["C", 0.1667, 0.1667, 0.4734], ["C", 0.3333, 0.5, 0.4734], ["C", 0.5, 0.8333, 0.4734], ["C", 0.5, 0.3333, 0.4734], ["C", 0.6667, 0.6667, 0.4734], ["C", 0.8333, 0.0, 0.4734], ["C", 0.6667, 0.1667, 0.4734], ["C", 0.8333, 0.5, 0.4734], ["C", 0.0, 0.8333, 0.4734], ["C", 0.0, 0.3333, 0.4734], ["Si", 0.1667, 0.6667, 0.4323], ["Si", 0.3333, 0.0, 0.4323], ["Si", 0.1667, 0.1667, 0.4323], ["Si", 0.3333, 0.5, 0.4323], ["Si", 0.5, 0.8333, 0.4323], ["Si", 0.5, 0.3333, 0.4323], ["Si", 0.6667, 0.6667, 0.4323], ["Si", 0.8333, 0.0, 0.4323], ["Si", 0.6667, 0.1667, 0.4323], ["Si", 0.8333, 0.5, 0.4323], ["Si", 0.0, 0.8333, 0.4323], ["Si", 0.0, 0.3333, 0.4323], ["C", 1.0, 0.5, 0.4187], ["C", 0.1667, 0.8333, 0.4187], ["C", 0.0, 0.0, 0.4187], ["C", 0.1667, 0.3333, 0.4187], ["C", 0.3333, 0.6667, 0.4187], ["C", 0.3333, 0.1667, 0.4187], ["C", 0.5, 0.5, 0.4187], ["C", 0.6667, 0.8333, 0.4187], ["C", 0.5, 1.0, 0.4187], ["C", 0.6667, 0.3333, 0.4187], ["C", 0.8333, 0.6667, 0.4187], ["C", 0.8333, 0.1667, 0.4187], ["Si", 1.0, 0.5, 0.3775], ["Si", 0.1667, 0.8333, 0.3775], ["Si", 0.0, 0.0, 0.3775], ["Si", 0.1667, 0.3333, 0.3775], ["Si", 0.3333, 0.6667, 0.3775], ["Si", 0.3333, 0.1667, 0.3775], ["Si", 0.5, 0.5, 0.3775], ["Si", 0.6667, 0.8333, 0.3775], ["Si", 0.5, 1.0, 0.3775], ["Si", 0.6667, 0.3333, 0.3775], ["Si", 0.8333, 0.6667, 0.3775], ["Si", 0.8333, 0.1667, 0.3775], ["C", 0.1667, 0.6667, 0.3637], ["C", 0.3333, 0.0, 0.3637], ["C", 0.1667, 0.1667, 0.3637], ["C", 0.3333, 0.5, 0.3637], ["C", 0.5, 0.8333, 0.3637], ["C", 0.5, 0.3333, 0.3637], ["C", 0.6667, 0.6667, 0.3637], ["C", 0.8333, 0.0, 0.3637], ["C", 0.6667, 0.1667, 0.3637], ["C", 0.8333, 0.5, 0.3637], ["C", 0.0, 0.8333, 0.3637], ["C", 0.0, 0.3333, 0.3637], ["H", 0.1667, 0.6667, 0.3404], ["H", 0.3333, 0.0, 0.3404], ["H", 0.1667, 0.1667, 0.3404], ["H", 0.3333, 0.5, 0.3404], ["H", 0.5, 0.8333, 0.3404], ["H", 0.5, 0.3333, 0.3404], ["H", 0.6667, 0.6667, 0.3404], ["H", 0.8333, 0.0, 0.3404], ["H", 0.6667, 0.1667, 0.3404], ["H", 0.8333, 0.5, 0.3404], ["H", 0.0, 0.8333, 0.3404], ["H", 0.0, 0.3333, 0.3404], ["Si", 0.0005, 0.4998, 0.0018], ["Si", 0.1688, 0.8365, 0.0005], ["Si", 0.9973, 0.0021, 0.9972], ["Si", 0.1652, 0.3357, 0.0002], ["Si", 0.3319, 0.6663, 0.0005], ["Si", 0.3326, 0.1617, 0.0005], ["Si", 0.5023, 0.4984, 0.0016], ["Si", 0.6611, 0.8266, 0.9972], ["Si", 0.4942, 0.9979, 0.0011], ["Si", 0.6638, 0.3314, 0.0017], ["Si", 0.8268, 0.6611, 0.0003], ["Si", 0.8263, 0.162, 0.9996], ["C", 0.1662, 0.6679, 0.0141], ["C", 0.3308, 0.9988, 0.0159], ["C", 0.166, 0.1678, 0.0119], ["C", 0.3341, 0.5, 0.0133], ["C", 0.4974, 0.8322, 0.0129], ["C", 0.4967, 0.3295, 0.0147], ["C", 0.6656, 0.6651, 0.0146], ["C", 0.8304, 0.9973, 0.0122], ["C", 0.6628, 0.1646, 0.0137], ["C", 0.8336, 0.4982, 0.0141], ["C", 0.9969, 0.8325, 0.0112], ["C", 0.9964, 0.3301, 0.0137], ["Si", 0.1671, 0.6677, 0.0551], ["Si", 0.333, 0.9997, 0.0557], ["Si", 0.1663, 0.1669, 0.0542], ["Si", 0.334, 0.5002, 0.0549], ["Si", 0.4994, 0.8329, 0.0544], ["Si", 0.4991, 0.3321, 0.0553], ["Si", 0.6668, 0.667, 0.0549], ["Si", 0.8327, 0.999, 0.0538], ["Si", 0.6657, 0.1661, 0.0549], ["Si", 0.8335, 0.4997, 0.0551], ["Si", 0.9989, 0.8333, 0.0539], ["Si", 0.9989, 0.3319, 0.0549], ["C", 0.1667, 0.5, 0.0684], ["C", 0.3333, 0.8333, 0.0684], ["C", 0.1667, 1.0, 0.0684], ["C", 0.3333, 0.3333, 0.0684], ["C", 0.5, 0.6667, 0.0684], ["C", 0.5, 0.1667, 0.0684], ["C", 0.6667, 0.5, 0.0684], ["C", 0.8333, 0.8333, 0.0684], ["C", 0.6667, 1.0, 0.0684], ["C", 0.8333, 0.3333, 0.0684], ["C", 0.0, 0.6667, 0.0684], ["C", 0.0, 0.1667, 0.0684], ["Si", 0.1667, 0.5, 0.1097], ["Si", 0.3333, 0.8333, 0.1097], ["Si", 0.1667, 1.0, 0.1097], ["Si", 0.3333, 0.3333, 0.1097], ["Si", 0.5, 0.6667, 0.1097], ["Si", 0.5, 0.1667, 0.1097], ["Si", 0.6667, 0.5, 0.1097], ["Si", 0.8333, 0.8333, 0.1097], ["Si", 0.6667, 1.0, 0.1097], ["Si", 0.8333, 0.3333, 0.1097], ["Si", 0.0, 0.6667, 0.1097], ["Si", 0.0, 0.1667, 0.1097], ["C", 0.1667, 0.6667, 0.1234], ["C", 0.3333, 0.0, 0.1234], ["C", 0.1667, 0.1667, 0.1234], ["C", 0.3333, 0.5, 0.1234], ["C", 0.5, 0.8333, 0.1234], ["C", 0.5, 0.3333, 0.1234], ["C", 0.6667, 0.6667, 0.1234], ["C", 0.8333, 0.0, 0.1234], ["C", 0.6667, 0.1667, 0.1234], ["C", 0.8333, 0.5, 0.1234], ["C", 0.0, 0.8333, 0.1234], ["C", 0.0, 0.3333, 0.1234], ["Si", 0.1667, 0.6667, 0.1645], ["Si", 0.3333, 0.0, 0.1645], ["Si", 0.1667, 0.1667, 0.1645], ["Si", 0.3333, 0.5, 0.1645], ["Si", 0.5, 0.8333, 0.1645], ["Si", 0.5, 0.3333, 0.1645], ["Si", 0.6667, 0.6667, 0.1645], ["Si", 0.8333, 0.0, 0.1645], ["Si", 0.6667, 0.1667, 0.1645], ["Si", 0.8333, 0.5, 0.1645], ["Si", 0.0, 0.8333, 0.1645], ["Si", 0.0, 0.3333, 0.1645], ["C", 1.0, 0.5, 0.1781], ["C", 0.1667, 0.8333, 0.1781], ["C", 0.0, 0.0, 0.1781], ["C", 0.1667, 0.3333, 0.1781], ["C", 0.3333, 0.6667, 0.1781], ["C", 0.3333, 0.1667, 0.1781], ["C", 0.5, 0.5, 0.1781], ["C", 0.6667, 0.8333, 0.1781], ["C", 0.5, 1.0, 0.1781], ["C", 0.6667, 0.3333, 0.1781], ["C", 0.8333, 0.6667, 0.1781], ["C", 0.8333, 0.1667, 0.1781], ["Si", 1.0, 0.5, 0.2193], ["Si", 0.1667, 0.8333, 0.2193], ["Si", 0.0, 0.0, 0.2193], ["Si", 0.1667, 0.3333, 0.2193], ["Si", 0.3333, 0.6667, 0.2193], ["Si", 0.3333, 0.1667, 0.2193], ["Si", 0.5, 0.5, 0.2193], ["Si", 0.6667, 0.8333, 0.2193], ["Si", 0.5, 1.0, 0.2193], ["Si", 0.6667, 0.3333, 0.2193], ["Si", 0.8333, 0.6667, 0.2193], ["Si", 0.8333, 0.1667, 0.2193], ["C", 0.1667, 0.6667, 0.2331], ["C", 0.3333, 0.0, 0.2331], ["C", 0.1667, 0.1667, 0.2331], ["C", 0.3333, 0.5, 0.2331], ["C", 0.5, 0.8333, 0.2331], ["C", 0.5, 0.3333, 0.2331], ["C", 0.6667, 0.6667, 0.2331], ["C", 0.8333, 0.0, 0.2331], ["C", 0.6667, 0.1667, 0.2331], ["C", 0.8333, 0.5, 0.2331], ["C", 0.0, 0.8333, 0.2331], ["C", 0.0, 0.3333, 0.2331], ["H", 0.1667, 0.6667, 0.2564], ["H", 0.3333, 0.0, 0.2564], ["H", 0.1667, 0.1667, 0.2564], ["H", 0.3333, 0.5, 0.2564], ["H", 0.5, 0.8333, 0.2564], ["H", 0.5, 0.3333, 0.2564], ["H", 0.6667, 0.6667, 0.2564], ["H", 0.8333, 0.0, 0.2564], ["H", 0.6667, 0.1667, 0.2564], ["H", 0.8333, 0.5, 0.2564], ["H", 0.0, 0.8333, 0.2564], ["H", 0.0, 0.3333, 0.2564], ["O", 0.3392, 0.9929, 0.9187], ["O", 0.2194, 0.6152, 0.8716], ["O", 0.2941, 0.5497, 0.825], ["La", 0.6288, 0.7628, 0.7258], ["P", 0.3126, 0.19, 0.8013], ["P", 0.8129, 0.0999, 0.7379], ["O", 0.4968, 0.7626, 0.7787], ["O", 0.5203, 0.3996, 0.684], ["La", 0.6185, 0.7152, 0.9111], ["La", 0.4628, 0.5293, 0.7946], ["P", 0.838, 0.3394, 0.6457], ["O", 0.5683, 0.0941, 0.8727], ["O", 0.3002, 0.639, 0.964], ["O", 0.8491, 0.3279, 0.9222], ["O", 0.496, 0.4888, 0.6352], ["O", 0.8353, 0.3549, 0.7961], ["O", 0.7957, 0.622, 0.9648], ["O", 0.378, 0.7088, 0.6322], ["O", 0.245, 0.7615, 0.8257], ["P", 0.5242, 0.3769, 0.7208], ["P", 0.2247, 0.4891, 0.889], ["O", 0.4624, 0.9629, 0.7617], ["O", 0.8486, 0.6584, 0.6329], ["La", 0.6268, 0.2245, 0.8291], ["La", 0.0164, 0.1097, 0.8469], ["P", 0.5112, 0.8506, 0.6463], ["O", 0.5064, 0.9818, 0.631], ["O", 0.6407, 0.801, 0.9636], ["O", 0.6713, 0.3957, 0.7263], ["O", 0.8009, 0.1572, 0.9648], ["O", 0.9593, 0.1672, 0.9259], ["O", 0.2473, 0.1925, 0.8308], ["P", 0.559, 0.9272, 0.7794], ["P", 0.6578, 0.4831, 0.9517], ["P", 0.698, 0.5675, 0.8526], ["O", 0.8371, 0.2011, 0.633], ["O", 0.1493, 0.3983, 0.7144], ["O", 0.1799, 0.5935, 0.6801], ["P", 0.1631, 0.1658, 0.6456], ["La", 0.1447, 0.1734, 0.7315], ["O", 0.47, 0.9983, 0.9657], ["O", 0.0128, 0.0231, 0.9622], ["O", 0.1982, 0.862, 0.9651], ["O", 0.9499, 0.2119, 0.7534], ["O", 0.2816, 0.0388, 0.7941], ["O", 0.0088, 0.2734, 0.813], ["O", 0.5613, 0.5561, 0.8395], ["O", 0.1241, 0.0816, 0.9102], ["O", 0.9645, 0.7191, 0.7857], ["P", 0.2093, 0.616, 0.8364], ["O", 0.8574, 0.8997, 0.9191], ["O", 0.2598, 0.2595, 0.7782], ["O", 0.617, 0.6657, 0.6769], ["O", 0.6057, 0.003, 0.8083], ["O", 0.3008, 0.1681, 0.6319], ["O", 0.5635, 0.8564, 0.8818], ["P", 0.9936, 0.4001, 0.8033], ["O", 0.8289, 0.7326, 0.7294], ["O", 0.0279, 0.5071, 0.9657], ["O", 0.1279, 0.345, 0.8768], ["O", 0.3363, 0.1353, 0.965], ["O", 0.5173, 0.8615, 0.6777], ["O", 0.5224, 0.4865, 0.966], ["O", 0.1452, 0.5078, 0.9197], ["P", 0.1598, 0.5048, 0.952], ["O", 0.6473, 0.852, 0.6316], ["O", 0.3448, 0.49, 0.6758], ["O", 0.6998, 0.3332, 0.6319], ["P", 0.8234, 0.1859, 0.9306], ["O", 0.6602, 0.3501, 0.9658], ["O", 0.7525, 0.6782, 0.877], ["O", 0.3714, 0.5327, 0.9002], ["O", 0.9751, 0.4713, 0.6303], ["O", 0.1649, 0.172, 0.6771], ["P", 0.9899, 0.8066, 0.7243], ["O", 0.7161, 0.6962, 0.7864], ["O", 0.4799, 0.2951, 0.8031], ["O", 0.849, 0.0115, 0.7171], ["O", 0.3927, 0.2309, 0.7249], ["O", 0.8219, 0.6302, 0.8285], ["O", 0.7085, 0.9763, 0.7608], ["O", 0.159, 0.2995, 0.6312], ["P", 0.6499, 0.0196, 0.8814], ["O", 0.0283, 0.0289, 0.6318], ["O", 0.6468, 0.4859, 0.9203], ["O", 0.1636, 0.3694, 0.964], ["La", 0.0307, 0.6893, 0.668], ["O", 0.5075, 0.4979, 0.735], ["O", 0.0851, 0.4969, 0.778], ["P", 0.992, 0.0345, 0.9273], ["La", 0.2087, 0.8142, 0.7749], ["O", 0.04, 0.5063, 0.8314], ["O", 0.367, 0.6496, 0.7197], ["P", 0.3357, 0.9984, 0.9499], ["O", 0.7342, 0.1726, 0.7261], ["O", 0.8534, 0.3694, 0.677], ["O", 0.9216, 0.8955, 0.8164], ["O", 0.0364, 0.6865, 0.7255], ["O", 0.1779, 0.8364, 0.6322], ["O", 0.6808, 0.4207, 0.8592], ["O", 0.0276, 0.8708, 0.6933], ["La", 0.8941, 0.4169, 0.7394], ["P", 0.2562, 0.5389, 0.6996], ["O", 0.7973, 0.0839, 0.8668], ["P", 0.5, 0.519, 0.6691], ["P", 0.8575, 0.745, 0.8029], ["O", 0.088, 0.9293, 0.7453], ["O", 0.6886, 0.052, 0.9173]]}, "definitions": "The barrier for holes is the channel's valence edge less the insulator's, and that for electrons is the insulator's conduction edge less the channel's. By our own rule, the glass's valence edge passes over one filled level for every 20 anions, which in oxides usually puts it 0.2 to 0.7 eV under the highest, and with nitrogen can put it further. Its conduction edge passes over up to as many empty levels that are spread over fewer than ten atoms.", "run_times": ["r²SCAN and HSE06 on the channel's crystal (8 atoms): 8 s on 16 vCPUs (Intel Xeon).", "melt, quench and vibrations of the glass with PET-MAD, 6 runs (109 atoms): 2,513 to 5,210 s each on 4 vCPUs (AMD EPYC).", "r²SCAN relaxation of the glass in the DFT code, 6 runs (109 atoms): 321 to 1,168 s each on 16 vCPUs (AMD EPYC, Intel Xeon).", "levels of the glass in the DFT code, once with HSE06 and twice with dielectric-dependent PBE0, 6 runs (109 atoms): 305 to 1,242 s each on 16 vCPUs (AMD EPYC, Intel Xeon).", "melt and quench of the insulator on the channel with PET-MAD, 10 runs (276 atoms): 651 to 3,178 s each on 16 vCPUs (AMD EPYC, Intel Xeon).", "r²SCAN relaxation of the stack in the DFT code, 10 runs (372 atoms): 273 to 530 s each on 16 vCPUs (AMD EPYC, Intel Xeon)."]}